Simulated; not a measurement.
{"formula": "Mg5InGa2", "space_group": "Imm2", "property": "Bader charges", "method": {"name": "r²SCAN, with Bader's analysis of the density", "program": "our DFT code", "known_error": "In our tests on over 100 crystals, our DFT code's and VASP's mean charges of an element differed by 0.01 e in the median, and by about 0.3 e at most, in perchlorates, where our DFT code's match a calculation with all the electrons."}, "notes": ["Sites are numbered by element in the order of the structure's list, and are given only where an element's atoms differ by 0.05 e or more.", "A Bader charge is not an oxidation state: in a salt it's usually smaller, and in an alloy it also counts how the atoms share the space.", "Our own script averages the atoms' charges, and gives any maximum of the density on a bond between two like atoms of a non-metal or metalloid to those atoms.", "Electrons between the atoms, as in an electride, count as an atom's unless the density has a maximum there."], "structure": {"cell": {"a": 6.166, "b": 8.216, "c": 6.482}, "sites": [["Mg", "2a", 0, 0, 0], ["Mg", "8e", 0.2449, 0.2739, 0.2249], ["In", "2a", 0, 0, 0.4553], ["Ga", "2b", 0, 0.5, 0.5104], ["Ga", "2b", 0, 0.5, 0.9314]], "relaxed_in": "r²SCAN", "starting_structure": "a calculated one from the Alexandria database"}, "values": {"mean_charges_e": {"Mg": 1.32, "In": -2.86, "Ga": -1.86}, "charges_of_unlike_sites_e": {"Mg1": 1.0, "Mg2": 1.39, "Ga1": -2.35, "Ga2": -1.37}, "mean_basin_volumes_Å3": {"Mg": 8.9, "In": 47.9, "Ga": 35.9}}, "ground_state": {"method": "r²SCAN", "program": "our DFT code", "energy_above_hull_meV_per_atom": 66, "magnetic_order": "none"}, "run_times": {"this_property": ["Our DFT code, r²SCAN single point with Bader charges (8 atoms, 8×8×8 k-mesh): 42 s on 4 vCPUs (AMD EPYC)."]}}